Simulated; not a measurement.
{"formula": "ScNiRh2", "space_group": "P4/mmm", "property": "plasma frequency and Fermi velocity", "method": {"name": "r²SCAN", "program": "The DFT code and BoltzTraP2 26.3.1", "known_error": "In our tests on 28 metals, its plasma frequencies missed the measured ones by 13% in the median and were mostly too high, most of all in the magnets Fe and FeSn, at 1.7 and 2.6 times the measured."}, "notes": ["BoltzTraP2 interpolated the bands from 7735 irreducible k-points. The sums over the Fermi surface are at 300 K, without spin–orbit coupling. The plasma frequency is Drude's, unscreened. All electrons are taken to have one mean free path λ, which isn't calculated. Correlations that make electrons heavier are left out.", "These are the figures of the magnetic order that is given, and can change much with that order."], "caution": "The crystal's structure or ground state is in some doubt; see the notes after the results.", "values": {"plasma_frequency_eV": 5.16, "rms_fermi_velocity_1e5_m_per_s": 3.83, "resistivity_times_mean_free_path_1e-16_ohm_m2": 7.79, "lowest_plasma_frequency_eV": 5.12, "highest_plasma_frequency_eV": 5.18, "resistivity_times_mean_free_path_along_best_axis_1e-16_ohm_m2": 7.61, "resistivity_times_mean_free_path_along_worst_axis_1e-16_ohm_m2": 8.17}, "structure": {"cell": {"a": 3.916, "c": 3.662}, "sites": [["Sc", "1a", 0, 0, 0], ["Ni", "1c", 0.5, 0.5, 0], ["Rh", "2e", 0, 0.5, 0.5]], "relaxed_in": "r²SCAN", "starting_structure": "a calculated one from the Alexandria database"}, "ground_state": {"method": "r²SCAN", "program": "dft", "energy_above_hull_meV_per_atom": 38, "magnetic_order": "antiferromagnetic", "kind_of_order_is_decided_in_this_method": false}, "notes_on_the_results": {"notes": ["The plasma frequency is 5.18 eV in the ab plane and 5.12 along c, with a root mean square of 5.16. On their own k-mesh, these sums have 0.97 states per eV and atom at the Fermi level.", "The resistivity times λ is 7.61 × 10⁻¹⁶ Ω m² in the ab plane and 8.17 along c, with a harmonic mean of 7.79.", "The remaining notes are on the crystal's structure and ground state.", "The magnetic order is undecided, since the lowest states are too close to rank with confidence. DFT often gives a metal weak moments that the real one lacks, so this one's may not be real."]}, "run_times": {"this_property": ["r²SCAN single point with band energies, 28 runs (8 atoms, 1,960 k-points, spin-polarised): from 18 s (bands at 75 k-points) to 36 s (bands at 595 k-points) on 16 vCPUs (AMD EPYC), summing to 13 min.", "BoltzTraP2, band interpolation and Boltzmann transport, 5 runs (8 atoms, 18 bands): from 8 s (75 irreducible k-points) to 74 s (2,856 irreducible k-points) on 4 vCPUs (Intel Xeon), summing to 2.1 min.", "BoltzTraP2, band interpolation and Boltzmann transport (8 atoms, 18 bands, 7,735 irreducible k-points): 5.9 min on 32 vCPUs (AMD EPYC).", "Together these used 6.8 vCPU-hours."]}}